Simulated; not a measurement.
{"formula": "La3Co2Zn2", "space_group": "C2/m", "property": "surface energy and work function", "of": {"face": "(2 0 -1)", "terminations": ["La, with LaZn at 1.54 Å beneath it as cut", "LaZn, with Co at 0.92 Å beneath it as cut"]}, "method": {"name": "r²SCAN on a slab", "program": "dft", "known_error": "In our r²SCAN tests on four faces of Fe and Ni, work functions were 0.25 to 1.0 eV too low, and Fe's mean surface energy matched measurement; other magnets' are untested."}, "notes": ["The slab was started in the crystal's magnetic order, and no other was tried at the face.", "The surface stress is rough: in our test on one face of a metal, it went from 0.8 to 1.9 N/m with the mesh and the thickness.", "The moments are sizes, for each element's outermost atoms, however deep those lie. Each is within a sphere whose radius is about 0.4 of its atom's shortest bond, so a change in that bond at the face changes the value by that alone.", "The slab's two sides differ, so its energy and stress are their means, and any pair of numbers is in the order of the terminations.", "The slab is bare and stoichiometric. A learned potential (PET-OMat) chose its cut and starting positions, from which r²SCAN relaxed it, with its middle held. A reconstruction may have been missed, and no other thickness was tried.", "The remaining notes are on the crystal's structure and ground state.", "r²SCAN puts the magnetic metals Cr, Fe and Co too low in energy beside many of their compounds, so one that has been made can seem unstable, most of all where that element is among its competing phases.", "r²SCAN can give a metal moments that are too large, or that the real one lacks, and can choose the wrong order."], "structure": {"cell": {"a": 11.281, "b": 3.952, "c": 8.273, "beta": 114.05}, "sites": [["La", "2a", 0, 0, 0], ["La", "4i", 0.1866, 0, 0.6622], ["Co", "4i", 0.2988, 0, 0.0515], ["Zn", "4i", 0.4778, 0, 0.6759]], "relaxed_in": "r²SCAN", "starting_structure": "a calculated one from the Alexandria database", "slab": {"atoms": 28, "thickness_A": 10.8, "surface_cell": {"a": 3.95, "b": 15.78, "gamma": 90.0}}}, "values": {"mean_surface_energy_J_per_m2": 0.93, "work_function_eV": [2.72, 2.82], "mean_tensile_surface_stress_averaged_over_directions_N_per_m": 0.4, "outer_atoms_move_out_from_slab_middle_A": [{"La": -0.38}, {"Zn": 0.01, "La": 0.0}], "moment_within_spheres_of_topmost_atoms_μB": [{"Co": 1.41}, {"Co": 1.51}], "their_moment_within_spheres_in_the_crystal_μB": [{"Co": 1.51}, {"Co": 1.51}]}, "ground_state": {"method": "r²SCAN", "program": "dft", "energy_above_hull_meV_per_atom": 45, "magnetic_order": "antiferromagnetic"}, "notes_on_the_results": {"notes": ["The cut breaks 12.8 La–La (4.02 to 4.03 Å), 12.8 La–Zn (3.24 to 3.26 Å) and 9.6 La–Co (3.17 to 3.22 Å) bonds per nm², for the two new faces together.", "Another cut of this face gives 0.89 J/m²."]}, "run_times": {"this_property": ["The learned potential PET-OMat, first guess at the structure, which DFT may not use (14 atoms): 17 s on 4 vCPUs (Intel Xeon).", "The learned potential PET-OMat, screening and relaxations of candidate slabs, 3 runs (at most 96 atoms): from 42 s (1 face) to 4.2 min (13 faces) on 16 vCPUs, summing to 5.8 min.", "r²SCAN relaxation in a fixed cell, 5 runs (spin-polarised, cell with vacuum): from 82 s (14 atoms, 50 k-points, 5 steps) to 7.4 min (28 atoms, 30 k-points, 8 steps) on 16 vCPUs, summing to 20 min.", "r²SCAN single point, 9 runs (spin-polarised): from 85 s (14 atoms, 672 k-points) to 12 min (28 atoms, 56 k-points, cell with vacuum) on 16 vCPUs, summing to 32 min.", "Together these used 16 vCPU-hours.", "These runs were for 5 cuts of its faces together."]}}